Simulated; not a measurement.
{"material": "amorphous SiO₂/largely crystalline HfO₂ with an oxide layer of 75% Ta and 25% Nb", "family": "dipole layers between amorphous silica and largely crystalline hafnia", "design": {"dopant": "Ta", "codopant": "Nb", "share": 25}, "added_cations_1e14_per_cm2": {"Nb": 1.81, "Ta": 5.44}, "method": "Learned potentials made this structure. NEP89 quenched the two films, and PET-MAD relaxed them, and then, with every mass set to 25 u, melted the middle of the stack at 5000 K, held it at 3200 K for 4.5 ps, cooled it to 1400 K in 9 ps and then to 100 K, and relaxed it. r²SCAN at 500 eV (PAW, Γ point, dipole correction) then relaxed it for up to 12 steps, towards 0.12 eV/Å. Atoms tagged 0 stayed where the potentials put them, and those tagged 2 moved as one body. The undoped stacks' and crystalline oxides' values were calculated beforehand in the DFT code, with the same PAW files. A threshold shift is the vacuum step of a blank, which is the same stack with a layer of HfO₂, less this stack's.", "check_against_measurements": "This method missed its check: for six elements, differences between mean shifts were 0.32 V off, where 0.25 was allowed and predicting no change gives 0.44. That supports a large change's direction, and not its size. The other quantities are unchecked. No measured shift was compared for Nb.", "limits": "There is no silicon channel, gate metal or fixed charge, and the layer was put at the interface by hand. The potentials have no explicit long-range electrostatics. PET-MAD's energies favour large dipoles more than r²SCAN's do, so it probably exaggerates differences between layers. The slab's free faces can set its gap. The melt's height is fixed by an assumed volume for each oxide, which the added thickness mostly repeats.", "note": "This is one small glass. Its step scatters from glass to glass by 0.6 to 1.2 V, depending on the layer, so only the mean of many is a prediction. A state's shares are as the DFT code divides it among the atoms, and another division would give other shares.", "zero_of_the_shifts": "The blank only adds HfO₂ to HfO₂, which should shift nothing, yet its vacuum step lies 0.26 ± 0.05 V from that of the stack with no layer, for an unknown cause. So the zero of these shifts is unsure by about that much, and those from the blank were mostly more negative than the measured ones. This layer's mean shift is negative from the blank and positive from the stack with no layer, so the calculation doesn't show which way it moves a threshold.", "threshold_shift_of_all_cells_V": {"mean": -0.196, "standard_error": 0.076, "cells": 127, "mean_from_the_stack_with_no_layer": 0.067}, "r2SCAN": {"vacuum_step_hafnia_less_silica_eV": -1.445, "slab_gap_eV": 3.555, "highest_filled_state_shares": {"O": 0.95, "Si": 0.0, "Hf": 0.05, "Ta": 0.0, "Nb": 0.0}, "lowest_empty_state_shares": {"O": 0.32, "Si": 0.0, "Hf": 0.06, "Ta": 0.18, "Nb": 0.44}, "threshold_shift_V": -0.558, "largest_force_left_eV_per_angstrom": 0.107, "dopants": {"Nb": {"effective_coordination_number": 4.72, "oxygen_bond_angstrom": 1.934, "share_of_its_oxygens_on_Si": 0.0, "share_of_its_oxygens_on_Hf": 0.64}, "Ta": {"effective_coordination_number": 5.28, "oxygen_bond_angstrom": 1.949, "share_of_its_oxygens_on_Si": 0.3, "share_of_its_oxygens_on_Hf": 0.6}}, "Si_O_Si_bridges": 41, "oxygens_on_one_Si": 14, "O_O_bonds": 0}, "structure_from_the_learned_potentials": {"cell_angstrom": [10.5, 10.5, 31.0], "elements": "O O Si O Si Si Si O O O O Si O O O O O O O Si O Si O Si O Si Si O O Si O Si O O O O O Si O O Si O Si Si O O Si O O O O Si Si O O O Si O Si O O O O O O O O Si O Si Si O Hf O O Hf O Hf O O Hf O Hf O O O O O Hf Hf O O Hf O O O O Hf O O Hf O O O O O O O Hf Hf O O O O Hf O Hf O Hf Hf O O Hf Hf Hf O O Hf O O Hf O Hf O O O O Hf O Hf O O O O O Ta Ta Ta O O O O O O Nb Ta O O O O Nb O O O O O O O O O Ta Ta", "tags": "0111000110110110100101010110110110111100010001011111101100011000100111012211111112222121122112112121121111221221212222211222112122222111221121211111111111111111111111111111", "positions_angstrom": [[1.367, 3.552, 9.513], [1.886, 4.487, 11.839], [6.816, 4.961, 10.087], [2.609, 4.693, 14.294], [2.68, 0.043, 7.718], [1.785, 3.06, 8.017], [7.221, 2.867, 6.402], [5.349, 2.051, 12.881], [9.479, 0.826, 10.107], [1.906, 1.447, 7.95], [3.125, 2.986, 17.229], [3.871, 8.406, 12.818], [5.672, 4.278, 9.105], [8.386, 2.581, 18.281], [5.284, 4.468, 12.87], [3.459, 10.0, 9.064], [1.674, 1.862, 13.672], [0.466, 3.497, 7.092], [2.461, 7.602, 9.044], [6.186, 6.124, 15.641], [6.526, 1.433, 6.001], [1.374, 4.96, 13.302], [8.234, 2.994, 7.754], [8.079, 0.101, 10.606], [9.153, 5.465, 7.024], [5.688, 6.015, 12.712], [8.132, 1.997, 14.442], [6.089, 9.77, 7.235], [7.056, 1.058, 11.375], [6.721, 2.518, 12.036], [8.081, 5.749, 9.342], [10.345, 10.167, 10.928], [0.101, 2.619, 11.75], [5.876, 3.805, 6.615], [3.504, 0.124, 12.987], [1.002, 10.46, 12.009], [6.347, 6.084, 11.214], [1.477, 3.151, 11.035], [10.291, 7.312, 8.337], [7.688, 7.738, 7.812], [4.943, 3.433, 7.926], [7.087, 0.756, 14.494], [8.811, 6.591, 8.145], [9.366, 3.856, 6.872], [3.839, 0.305, 6.57], [3.692, 8.61, 11.208], [5.399, 0.698, 6.967], [2.572, 1.952, 11.23], [0.155, 4.031, 13.886], [6.552, 6.436, 14.069], [8.189, 2.998, 15.693], [0.634, 6.098, 16.952], [0.191, 2.492, 13.383], [5.242, 8.067, 9.025], [7.127, 3.605, 10.919], [1.897, 5.925, 17.97], [3.756, 8.474, 9.596], [8.5, 3.417, 5.482], [6.584, 8.789, 8.402], [4.178, 1.827, 15.114], [0.848, 6.476, 13.114], [1.533, 9.385, 7.422], [3.312, 3.668, 7.715], [7.314, 9.8, 9.451], [2.518, 8.37, 13.782], [0.505, 9.265, 9.814], [5.182, 1.82, 8.157], [1.173, 7.599, 14.226], [7.725, 2.954, 13.22], [2.237, 0.916, 12.451], [1.046, 8.33, 8.6], [10.384, 8.601, 14.484], [8.474, 9.608, 23.983], [4.976, 0.544, 25.51], [7.545, 5.674, 16.451], [6.198, 9.274, 17.399], [1.277, 6.684, 15.592], [4.269, 3.725, 14.363], [8.61, 9.321, 21.927], [10.252, 4.72, 16.915], [10.388, 8.46, 21.266], [10.222, 5.476, 23.702], [1.47, 4.357, 23.987], [3.224, 0.22, 23.699], [3.223, 5.468, 23.692], [1.102, 9.037, 16.849], [10.224, 0.225, 23.691], [2.745, 4.105, 19.653], [3.944, 6.478, 18.113], [6.724, 6.944, 25.084], [1.472, 0.542, 25.512], [4.938, 9.09, 21.716], [3.349, 3.015, 21.378], [1.47, 2.984, 25.461], [0.294, 2.146, 18.214], [9.08, 1.546, 20.634], [4.969, 2.986, 25.465], [10.286, 3.166, 21.275], [3.222, 2.942, 23.505], [7.734, 10.375, 18.335], [7.234, 1.945, 21.609], [8.471, 5.796, 25.518], [5.483, 7.292, 16.586], [1.28, 6.906, 21.806], [3.182, 9.785, 20.125], [1.455, 9.524, 21.925], [10.223, 8.199, 23.504], [6.723, 8.197, 23.501], [6.278, 4.798, 20.325], [10.224, 6.946, 25.09], [4.974, 5.794, 25.507], [6.761, 6.482, 21.206], [10.224, 2.949, 23.504], [10.431, 4.607, 19.94], [3.224, 6.941, 25.08], [3.224, 8.194, 23.496], [10.225, 1.692, 25.085], [6.725, 0.225, 23.694], [6.724, 1.69, 25.089], [1.556, 5.667, 20.218], [5.177, 0.183, 18.472], [8.475, 0.543, 25.511], [1.473, 9.608, 23.983], [3.224, 1.691, 25.089], [8.088, 7.021, 18.395], [6.429, 8.099, 19.055], [8.473, 8.238, 25.457], [2.967, 8.192, 21.404], [4.973, 8.236, 25.454], [8.476, 2.984, 25.459], [4.973, 4.353, 23.986], [6.724, 5.472, 23.695], [8.474, 4.36, 23.989], [1.487, 2.039, 20.636], [4.824, 1.501, 21.885], [7.972, 8.433, 16.692], [1.476, 8.236, 25.456], [4.975, 9.607, 23.983], [3.532, 6.721, 20.105], [6.958, 8.402, 21.194], [1.476, 5.795, 25.513], [9.972, 7.19, 17.407], [6.718, 2.946, 23.508], [8.386, 3.777, 21.863], [7.957, 5.095, 18.865], [9.818, 9.015, 16.256], [5.204, 0.422, 14.102], [9.248, 0.861, 18.703], [9.63, 1.504, 14.069], [1.292, 7.942, 19.676], [5.218, 9.109, 13.507], [0.055, 10.064, 19.307], [2.471, 0.64, 17.964], [5.092, 4.919, 15.678], [1.969, 9.372, 18.489], [2.029, 2.412, 18.733], [6.459, 2.806, 20.155], [4.313, 6.835, 12.822], [1.583, 4.226, 21.907], [8.901, 7.669, 20.043], [4.496, 1.604, 17.148], [5.897, 2.59, 17.193], [3.509, 8.433, 17.898], [5.12, 10.34, 15.995], [3.874, 1.904, 19.64], [6.689, 0.073, 20.735], [5.33, 5.291, 18.712], [4.835, 4.335, 21.773], [9.578, 0.257, 16.661], [8.949, 9.566, 11.586], [4.816, 0.31, 20.411], [8.493, 4.051, 17.221]]}, "structure_after_r2SCAN": {"cell_angstrom": [10.5, 10.5, 31.0], "elements": "O O Si O Si Si Si O O O O Si O O O O O O O Si O Si O Si O Si Si O O Si O Si O O O O O Si O O Si O Si Si O O Si O O O O Si Si O O O Si O Si O O O O O O O O Si O Si Si O Hf O O Hf O Hf O O Hf O Hf O O O O O Hf Hf O O Hf O O O O Hf O O Hf O O O O O O O Hf Hf O O O O Hf O Hf O Hf Hf O O Hf Hf Hf O O Hf O O Hf O Hf O O O O Hf O Hf O O O O O Ta Ta Ta O O O O O O Nb Ta O O O O Nb O O O O O O O O O Ta Ta", "tags": "0111000110110110100101010110110110111100010001011111101100011000100111012211111112222121122112112121121111221221212222211222112122222111221121211111111111111111111111111111", "positions_angstrom": [[1.367, 3.552, 9.513], [2.132, 4.387, 11.815], [6.843, 4.934, 10.076], [2.9, 4.624, 14.268], [2.68, 0.043, 7.718], [1.785, 3.06, 8.017], [7.221, 2.867, 6.402], [5.506, 2.076, 12.962], [9.513, 0.818, 10.164], [1.906, 1.447, 7.95], [3.481, 2.922, 17.224], [4.059, 8.405, 12.801], [5.672, 4.278, 9.105], [8.77, 2.467, 18.167], [5.51, 4.451, 12.958], [3.459, 10.0, 9.064], [1.881, 1.815, 13.628], [0.466, 3.497, 7.092], [2.461, 7.602, 9.044], [6.503, 6.074, 15.638], [6.526, 1.433, 6.001], [1.666, 4.904, 13.275], [8.234, 2.994, 7.754], [8.116, 0.061, 10.617], [9.153, 5.465, 7.024], [5.87, 6.001, 12.748], [8.339, 1.999, 14.39], [6.089, 9.77, 7.235], [7.088, 1.014, 11.394], [6.842, 2.502, 12.032], [8.081, 5.749, 9.342], [10.392, 10.151, 10.968], [0.244, 2.605, 11.771], [5.876, 3.805, 6.615], [3.689, 0.088, 12.937], [1.099, 10.412, 12.016], [6.44, 6.05, 11.22], [1.604, 3.095, 11.01], [10.291, 7.312, 8.337], [7.688, 7.738, 7.812], [4.943, 3.433, 7.926], [7.299, 0.756, 14.45], [8.811, 6.591, 8.145], [9.366, 3.856, 6.872], [3.839, 0.305, 6.57], [3.75, 8.568, 11.206], [5.399, 0.698, 6.967], [2.658, 1.85, 11.136], [0.43, 4.019, 13.894], [6.799, 6.418, 14.063], [8.387, 3.025, 15.619], [0.99, 5.992, 16.932], [0.408, 2.478, 13.396], [5.242, 8.067, 9.025], [7.17, 3.56, 10.87], [2.271, 5.82, 17.922], [3.756, 8.474, 9.596], [8.5, 3.417, 5.482], [6.584, 8.789, 8.402], [4.373, 1.713, 15.145], [1.185, 6.435, 13.064], [1.533, 9.385, 7.422], [3.312, 3.668, 7.715], [7.314, 9.8, 9.451], [2.767, 8.374, 13.836], [0.505, 9.265, 9.814], [5.182, 1.82, 8.157], [1.456, 7.53, 14.214], [7.949, 2.913, 13.128], [2.388, 0.843, 12.406], [1.046, 8.33, 8.6], [10.659, 8.509, 14.485], [8.944, 9.546, 23.971], [5.446, 0.481, 25.498], [7.864, 5.611, 16.431], [6.581, 9.199, 17.379], [1.574, 6.579, 15.55], [4.537, 3.652, 14.446], [9.069, 9.275, 21.914], [10.61, 4.615, 16.86], [10.834, 8.417, 21.234], [10.692, 5.414, 23.69], [1.94, 4.294, 23.975], [3.694, 0.158, 23.687], [3.693, 5.405, 23.68], [1.52, 8.922, 16.836], [10.694, 0.163, 23.679], [3.189, 4.037, 19.64], [4.329, 6.371, 18.05], [7.194, 6.881, 25.072], [1.942, 0.48, 25.5], [5.393, 9.02, 21.702], [3.799, 2.952, 21.369], [1.94, 2.922, 25.449], [0.689, 2.076, 18.244], [9.502, 1.493, 20.6], [5.439, 2.923, 25.453], [10.727, 3.09, 21.275], [3.692, 2.879, 23.493], [8.138, 10.306, 18.317], [7.657, 1.885, 21.596], [8.941, 5.733, 25.506], [5.854, 7.263, 16.583], [1.737, 6.846, 21.785], [3.634, 9.675, 20.098], [1.917, 9.451, 21.901], [10.693, 8.136, 23.492], [7.193, 8.135, 23.489], [6.696, 4.752, 20.299], [10.694, 6.884, 25.078], [5.443, 5.732, 25.494], [7.24, 6.42, 21.166], [10.694, 2.887, 23.492], [10.865, 4.516, 19.929], [3.694, 6.878, 25.068], [3.693, 8.131, 23.484], [10.695, 1.63, 25.073], [7.195, 0.162, 23.682], [7.194, 1.628, 25.077], [1.986, 5.589, 20.205], [5.586, 0.104, 18.461], [8.945, 0.48, 25.499], [1.943, 9.545, 23.971], [3.694, 1.628, 25.077], [8.466, 6.953, 18.407], [6.826, 8.057, 19.05], [8.943, 8.175, 25.445], [3.421, 8.103, 21.395], [5.443, 8.173, 25.442], [8.945, 2.922, 25.447], [5.443, 4.29, 23.974], [7.194, 5.41, 23.683], [8.944, 4.297, 23.977], [1.938, 1.962, 20.659], [5.287, 1.449, 21.858], [8.36, 8.356, 16.708], [1.946, 8.174, 25.444], [5.445, 9.544, 23.971], [3.931, 6.64, 20.054], [7.421, 8.348, 21.178], [1.946, 5.732, 25.501], [10.35, 7.09, 17.425], [7.188, 2.883, 23.496], [8.85, 3.701, 21.866], [8.376, 5.01, 18.839], [10.21, 8.913, 16.281], [5.422, 0.379, 14.096], [9.65, 0.783, 18.691], [9.847, 1.5, 14.094], [1.696, 7.846, 19.641], [5.441, 9.1, 13.423], [0.462, 9.97, 19.315], [2.856, 0.566, 17.99], [5.347, 4.92, 15.733], [2.37, 9.272, 18.48], [2.422, 2.346, 18.75], [6.919, 2.77, 20.144], [4.506, 6.834, 12.848], [2.036, 4.168, 21.893], [9.313, 7.639, 20.02], [4.832, 1.506, 17.153], [6.217, 2.515, 17.142], [3.906, 8.332, 17.884], [5.453, 10.262, 15.983], [4.301, 1.83, 19.619], [7.124, 0.016, 20.721], [5.764, 5.26, 18.684], [5.275, 4.282, 21.752], [10.014, 0.163, 16.674], [8.988, 9.53, 11.601], [5.248, 0.23, 20.394], [8.838, 3.99, 17.18]]}, "run_times": ["melt and quench of 2 cells with the learned potential PET-MAD, 64 runs (172 atoms): 3,466 to 6,627 s each on 4 vCPUs (AMD EPYC, Intel Xeon).", "r²SCAN relaxation, 128 runs (172 atoms): 137 to 808 s each on 16 vCPUs (AMD EPYC, Intel Xeon).", "HSE06 single point, 4 runs (172 atoms): 474 to 618 s each on 16 vCPUs (AMD EPYC)."]}